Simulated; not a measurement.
{"material": "amorphous As₅S₇₆Se₁₉", "family": "infrared chalcogenide glasses", "design": {"base": "S", "second": "As", "second_percent": 5, "third": "Se", "third_percent": 19, "fourth": null, "fourth_percent": 0}, "nominal_atomic_percent": {"As": 5.0, "S": 76.0, "Se": 19.0}, "method": "One cell of this glass, which learned potentials quenched from the melt and DFT then relaxed. One cell's values scatter about the glass's. The melts were cooled under a load, which was chosen to bring six trial glasses near their measured densities. So fast a quench leaves more disorder than a real glass has, and the composition may really crystallise or unmix. VASP then calculated the cells in r²SCAN+rVV10 at one k-point, without spin. A cell counts as relaxed if no force is over 0.15 eV/Å. A learned potential proposes how the ions follow a strain or a field, and directions in which it slides are pinned. That can leave one cell's modulus a fifth too high. The moduli are Voigt's averages, an upper bound. Neighbours are counted within 0.4 Å of the sum of their covalent radii but not across four-membered rings, and their means are over the atoms. The mean bond length averages each kind of bond's median. The formation energy is from the elements' crystals and molecules, whose runs had their own cutoff and k-meshes, with no correction. The electrons' responses are plain r²SCAN's. The spectrum is of independent electrons on a finer mesh, with the empty bands raised by HSE06's shift. Tauc's line is fitted where α is 100,000 to 400,000 per cm. The index is at 1550 nm, from that spectrum alone. The index leaves out the defects' absorption, below the Tauc gap or under 0.25 eV in r²SCAN. A nearly gapless cell's index can be a fifth from the others'.", "check_against_measurements": {"summary": "Against measurements on chalcogenide films and glasses, this method's mean error, and its root-mean-square error in a change, were: density 3% low and 4% (32 cases, and 1 with no value); Young's modulus 14% low and 20% (32 cases); index 7% high and 11% (18 cases); dielectric constant κ 4% high and 24% (8 cases, and 2 with no value); Tauc gap 22% low and 29% (27 cases). Over amorphous materials of all sorts, they were 1% high and 2% for 50 bond lengths, and 1% high and 13% for 53 coordination numbers. Between like materials the Tauc gap did no better than predicting no change. There were too few cases to judge dielectric constant κ. No formation energy or thermal conductivity was compared.", "properties": {"density": {"bar": "met", "least_change_taken_as_resolved": "10%"}, "Young's modulus": {"bar": "missed, with an error in a change of 20%, against a bar of 13% and 44% for predicting no change", "least_change_taken_as_resolved": "22%"}, "refractive index": {"bar": "missed, with an error in a change of 11%, against a bar of 3.5% and 22% for predicting no change", "least_change_taken_as_resolved": "13%"}, "mean bond length": {"bar": "missed, with an error in a change of 2.7% among films, against a bar of 2% and 22% for predicting no change", "least_change_taken_as_resolved": "4%"}, "mean coordination number": {"bar": "missed, with an error in a change of 13% (15% among films), against a bar of 10% and 69% for predicting no change", "least_change_taken_as_resolved": "17%"}}, "failed": {"Tauc gap, between like materials": "an error in a change of 29%, against a bar of 9% and 24% for predicting no change"}}, "atoms_in_the_cell": {"As": 6, "S": 77, "Se": 19}, "density_g_per_cm3": 2.62, "youngs_modulus_gpa": 12.507, "mean_coordination": 2.039, "mean_bond_length_angstrom": 2.149, "formation_energy_ev_per_atom": 0.081, "bulk_modulus_gpa": 9.46, "shear_modulus_gpa": 4.887, "failures": [], "structure_from_the_learned_potential": {"cubic_cell_side_angstrom": 14.139, "positions_angstrom": {"As": [[4.405, 3.505, 2.915], [8.682, 5.623, 4.581], [11.94, 2.835, 4.847], [8.333, 1.987, 10.395], [1.406, 11.564, 8.447], [8.562, 12.507, 5.58]], "S": [[7.738, 3.819, 7.368], [4.072, 2.895, 7.438], [0.403, 9.349, 13.953], [10.117, 1.008, 7.568], [6.695, 10.455, 3.413], [11.862, 11.22, 10.64], [8.891, 12.003, 7.765], [10.047, 0.523, 10.832], [10.699, 8.779, 13.905], [0.456, 5.325, 12.827], [3.53, 4.834, 12.186], [9.419, 4.263, 6.332], [2.805, 6.728, 9.45], [9.712, 13.695, 12.597], [6.283, 13.469, 9.66], [13.397, 5.423, 0.291], [6.296, 3.133, 4.133], [12.913, 2.581, 6.886], [0.268, 12.648, 5.625], [13.66, 7.368, 9.941], [9.861, 4.198, 12.796], [13.721, 10.898, 11.3], [3.665, 11.573, 8.096], [7.086, 0.927, 8.745], [7.768, 7.422, 0.508], [1.317, 13.471, 7.213], [1.255, 1.654, 12.047], [13.878, 0.925, 13.179], [13.313, 3.495, 1.062], [2.136, 12.605, 0.322], [13.145, 4.731, 4.403], [4.041, 9.565, 8.431], [4.95, 6.971, 2.651], [2.695, 1.706, 0.808], [11.67, 9.679, 1.282], [1.339, 11.162, 4.782], [6.498, 7.02, 7.502], [6.515, 12.232, 12.614], [11.17, 13.745, 1.684], [0.834, 9.99, 1.779], [2.374, 5.237, 13.775], [1.996, 8.481, 13.094], [5.199, 5.327, 1.483], [13.221, 1.384, 3.55], [6.512, 5.083, 4.722], [11.963, 6.137, 5.263], [12.494, 2.368, 13.683], [5.221, 1.859, 11.527], [7.162, 8.765, 8.261], [0.412, 9.465, 5.696], [12.132, 0.738, 7.343], [7.481, 6.773, 12.646], [9.419, 12.849, 2.0], [1.311, 8.186, 9.623], [5.89, 11.224, 0.117], [3.1, 7.785, 2.356], [3.993, 6.573, 11.132], [2.594, 10.983, 1.442], [9.938, 2.861, 2.313], [7.729, 8.75, 3.965], [11.022, 4.57, 9.669], [10.93, 6.322, 8.609], [6.375, 13.015, 5.644], [9.13, 9.052, 5.402], [3.17, 1.526, 4.274], [9.384, 4.795, 2.54], [7.952, 0.223, 2.489], [10.891, 5.416, 11.623], [1.826, 2.823, 5.024], [3.48, 3.585, 9.253], [5.683, 9.363, 9.619], [7.048, 1.309, 12.167], [3.343, 9.881, 12.325], [8.442, 1.787, 1.321], [8.685, 9.174, 0.121], [10.944, 11.835, 7.479], [12.254, 13.751, 3.517]], "Se": [[1.046, 12.471, 10.664], [9.14, 0.777, 5.61], [1.914, 7.915, 5.788], [12.892, 6.646, 7.701], [3.151, 4.322, 5.987], [1.263, 3.687, 9.272], [7.581, 4.642, 12.709], [4.352, 0.045, 10.466], [5.167, 9.286, 13.452], [0.631, 1.537, 9.895], [11.62, 10.139, 8.647], [8.679, 11.775, 12.196], [11.8, 8.189, 3.015], [4.871, 1.97, 1.127], [2.093, 14.137, 2.013], [7.306, 5.366, 8.864], [5.445, 11.05, 5.137], [1.727, 6.719, 3.729], [11.105, 9.739, 4.606]]}}, "structure_relaxed_by_dft": {"cubic_cell_side_angstrom": 14.095, "positions_angstrom": {"As": [[4.345, 3.87, 2.974], [9.17, 5.504, 4.825], [11.951, 2.479, 4.865], [8.154, 1.949, 10.555], [1.28, 11.102, 8.256], [8.484, 12.442, 5.776]], "S": [[7.663, 3.765, 7.511], [4.164, 2.938, 6.752], [0.866, 11.171, 13.922], [10.035, 0.972, 7.761], [6.531, 10.435, 3.456], [11.524, 9.775, 10.181], [8.852, 11.925, 7.942], [9.97, 0.538, 10.878], [10.735, 8.358, 13.644], [0.312, 5.868, 13.151], [3.369, 4.877, 12.416], [9.432, 3.988, 6.528], [3.045, 6.42, 9.419], [9.766, 13.646, 12.644], [6.245, 13.292, 9.706], [13.282, 5.005, 0.533], [6.277, 3.396, 4.069], [12.866, 2.588, 6.96], [1.657, 12.537, 5.233], [13.911, 6.574, 10.097], [9.68, 4.077, 12.92], [13.446, 9.97, 10.793], [3.524, 11.595, 8.433], [6.897, 0.913, 8.897], [7.778, 7.454, 0.642], [0.671, 12.911, 7.078], [1.202, 1.072, 11.675], [13.537, 0.569, 12.564], [13.482, 2.99, 0.633], [3.377, 13.059, 0.76], [12.655, 4.48, 3.971], [3.978, 9.539, 8.471], [4.568, 7.307, 3.178], [2.824, 2.227, 0.337], [12.031, 9.07, 0.954], [2.02, 10.584, 5.208], [6.614, 7.072, 7.475], [6.743, 11.916, 12.481], [11.334, 13.503, 1.817], [1.05, 11.0, 1.797], [2.284, 5.962, 13.778], [1.682, 9.45, 13.077], [4.996, 5.79, 1.897], [13.39, 1.003, 3.836], [6.48, 5.194, 4.917], [11.579, 5.726, 5.153], [12.425, 2.193, 13.091], [5.106, 1.669, 11.669], [7.157, 8.781, 8.379], [0.073, 9.687, 4.999], [12.036, 0.757, 7.418], [7.246, 6.669, 12.84], [9.49, 12.767, 2.0], [1.455, 7.716, 9.805], [6.074, 11.102, 0.129], [2.978, 8.319, 2.376], [4.164, 6.275, 11.131], [3.086, 11.758, 2.207], [10.073, 2.91, 2.211], [7.525, 8.7, 3.917], [10.723, 4.473, 9.77], [10.876, 6.233, 8.757], [6.286, 12.944, 5.769], [9.088, 9.005, 5.189], [1.969, 3.034, 3.883], [9.284, 4.735, 2.662], [8.161, 0.196, 2.665], [10.679, 5.303, 11.742], [1.658, 4.482, 5.175], [3.914, 3.187, 8.744], [5.565, 9.234, 9.685], [6.966, 1.244, 12.381], [3.478, 9.915, 12.261], [8.52, 1.766, 1.437], [8.845, 9.066, 0.035], [10.885, 11.814, 7.679], [12.256, 13.421, 3.737]], "Se": [[0.192, 11.96, 10.258], [8.995, 0.771, 5.82], [0.726, 7.621, 5.07], [12.95, 6.343, 8.041], [3.799, 4.979, 5.911], [1.755, 3.522, 9.221], [7.386, 4.54, 12.957], [4.342, 13.842, 10.81], [5.118, 9.196, 13.586], [0.804, 1.416, 9.491], [11.508, 9.712, 7.96], [8.935, 11.643, 12.171], [11.732, 7.929, 2.824], [4.87, 2.48, 1.111], [1.977, 0.599, 1.496], [7.379, 5.432, 8.898], [5.42, 10.959, 5.314], [1.197, 7.119, 2.797], [10.921, 9.708, 4.173]]}}, "run_times": ["melt and quench on a learned NEP in LAMMPS, and an anneal on PET-MAD-S 1.6, 6 runs (98 to 102 atoms): 824 to 909 s each on 4 vCPUs (Intel Xeon).", "r²SCAN+rVV10 relaxation in VASP, 6 runs (98 to 102 atoms): 722 to 7,312 s each on 16 vCPUs (AMD EPYC).", "r²SCAN response to a field in VASP, 4 runs (98 to 102 atoms): 1,031 to 2,637 s each on 16 vCPUs (AMD EPYC, Intel Xeon).", "r²SCAN+rVV10 force constants in VASP, 4 runs (98 to 102 atoms): 616 to 711 s each on 16 vCPUs (AMD EPYC).", "r²SCAN+rVV10 elastic constants in VASP, 5 runs (98 to 102 atoms): 942 to 2,090 s each on 16 vCPUs (AMD EPYC, Intel Xeon).", "HSE06 levels in VASP, 4 runs (98 to 102 atoms): 188 to 350 s each on 16 vCPUs (AMD EPYC, Intel Xeon).", "r²SCAN optical spectrum in VASP, 4 runs (98 to 102 atoms): 654 to 894 s each on 16 vCPUs (AMD EPYC).", "r²SCAN+rVV10 elastic constants in VASP, with no result: 1,696 s on 16 vCPUs (AMD EPYC)."]}